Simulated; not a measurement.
{"formula": "Cr2O3", "space_group": "R-3c", "property": "the elastic constants, and the bulk, shear and Young's moduli", "method": {"name": "small strains, starting from the crystal as relaxed in PBE+D3", "program": "our DFT code", "run_in": "PBE+D3", "as_run": ["Our DFT code strained the relaxed crystal, in PBE+D3."], "in_general": "The cell is strained slightly along each independent direction, its atoms are relaxed, and the elastic constants are read from the stresses, in the ground state's own method and magnetic order. The moduli are Hill's means for a dense polycrystal at 0 K. They say how a perfect crystal gives at first, and nothing of when it yields or breaks. Our DFT code, VASP or ABINIT gives the forces and stresses, and our own scripts fit the constants to them. Outside our DFT code they also relax the atoms, and they correct VASP's stress for its cutoff."}, "notes": ["Our DFT code strained the relaxed crystal, in PBE+D3."], "structure": {"cell": {"a": 4.905, "c": 13.749}, "sites": [["Cr", "12c", 0, 0, 0.155], ["O", "18e", 0.3129, 0, 0.25]], "relaxed_in": "PBE+D3", "starting_structure": "a measured one from the Crystallography Open Database"}, "values": {"bulk_modulus_in_GPa": 214, "shear_modulus_in_GPa": 100, "Young's_modulus_in_GPa": 259}, "notes_on_the_results": {"notes": ["Elastic constants in GPa (atoms relaxed under strains of about 1%, x along a and y in the plane of a and b): C₁₁ = 312, C₁₂ = 135, C₁₃ = 178, C₃₃ = 333, C₄₄ = 146, C₁₄ = −30.5.", "A polycrystal, by Hill's mean: bulk modulus 214 GPa, shear modulus 99.6 GPa, Young's modulus 259 GPa, Poisson's ratio 0.30."]}, "run_times": {"this_calculation": ["Our DFT code, PBE+D3 relaxation in a fixed cell for the elastic constants, 4 runs (10 atoms, 6×6×6 k-mesh, spin-polarised): from 60 s (3 steps) to 1.7 min (5 steps) on 16 vCPUs (Intel Xeon), summing to 5.2 min.", "Our DFT code, PBE+D3 relaxation in a fixed cell for the elastic constants (10 atoms, 6×6×6 k-mesh, spin-polarised, 1 step): 12 s on 4 vCPUs (Intel Xeon).", "Together these used 85 vCPU-minutes."]}}